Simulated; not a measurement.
{"formula": "Bi2CdGeO6", "space_group": "P2_1/c", "property": "orbital make-up of the electronic states", "method": {"name": "r²SCAN, with Löwdin's projections of the states", "program": "our DFT code", "known_error": "In our tests on 61 crystals, our DFT code and VASP agreed within 0.05 eV on a centre and 1 point on a share nine times in ten, but another choice of orbitals often changes a share by 10 to 60% of itself, and typically moves a centre by 0.1 eV, or by 0.3 for an early metal's d and 0.7 for a metal's p."}, "notes": ["Our DFT code projects the states on free atoms' orbitals, made orthogonal by Löwdin's method, and our own script averages over energy, so counts and shares are approximate.", "A shell's centre is the mean energy of the middle 80% of its filled states, over all its element's atoms, and its marks are the means around their 10% and 90% points. Its count includes its share of the bonds, so a formally empty shell has one too.", "What a shell has below the lowest energy that is counted, as in the 2s bands of N, O and F, is left out, so its count can be short.", "In our tests against measurement (in arXiv:1505.05245 and arXiv:2007.11150), r²SCAN put the d states of Zn and Cd 1.6 to 3.2 eV too high.", "Energies are from the valence-band top, and states are counted down to −12 eV, or −17 for Bi 6s, Cd 4d and Ge 4s. A shell may have gaps between its marks, so its centre is a mean and needn't be a level. Weight in a distant band can pull a mark far out, and the centre too.", "The shares of the highest filled and the lowest empty state are means over any states that are degenerate with them. Those within 0.3 eV can differ, since a flatter band nearby can outweigh that state.", "The rest of the states lies in shells that aren't named, such as most elements' outer s, or in no orbital, as between the atoms. Most metals' empty p shells aren't projected on, so their neighbours' counts and shares take in part of that weight.", "These states are calculated without spin–orbit coupling, which would split Bi 6p.", "The remaining notes are on the crystal's structure and ground state.", "With spin–orbit coupling a gap in r²SCAN is usually too narrow, so it needn't be nearer the real one than the gap without."], "caution": "The crystal's structure or ground state is in some doubt; see the notes after the results.", "values": {"filled_shells": {"Bi 6s": {"electrons_per_atom": 1.7, "centre_eV": -8.13, "lower_mark_eV": -10.0, "upper_mark_eV": -1.0}, "Bi 6p": {"electrons_per_atom": 1.4, "centre_eV": -3.38, "lower_mark_eV": -5.6, "upper_mark_eV": -1.0}, "Cd 4d": {"electrons_per_atom": 9.9, "centre_eV": -6.41, "lower_mark_eV": -6.8, "upper_mark_eV": -4.7}, "Ge 4s": {"electrons_per_atom": 0.5, "centre_eV": -7.02, "lower_mark_eV": -8.8, "upper_mark_eV": -5.0}, "Ge 4p": {"electrons_per_atom": 1.0, "centre_eV": -4.04, "lower_mark_eV": -5.8, "upper_mark_eV": -2.0}, "O 2p": {"electrons_per_atom": 5.1, "centre_eV": -2.45, "lower_mark_eV": -5.9, "upper_mark_eV": -0.7}}, "shares_within_0.3_eV_of_the_valence_band_top_percent": {"O 2p": 77, "Bi 6s": 12, "Bi 6p": 7, "Cd 4d": 1, "the rest": 2}, "shares_within_0.3_eV_of_the_conduction_band_bottom_percent": {"Bi 6p": 56, "O 2p": 10, "Ge 4s": 4, "Ge 4p": 1, "the rest": 28}, "shares_of_the_highest_filled_state_percent": {"O 2p": 78, "Bi 6s": 12, "Bi 6p": 5, "Cd 4d": 2, "Ge 4p": 1, "the rest": 2}, "shares_of_the_lowest_empty_state_percent": {"Bi 6p": 57, "O 2p": 8, "Ge 4s": 4, "Ge 4p": 1, "the rest": 29}}, "structure": {"cell": {"a": 10.227, "b": 5.62, "c": 14.51, "beta": 133.54}, "sites": [["Bi", "4e", 0.1408, 0.2155, 0.25], ["Bi", "4e", 0.3402, 0.7158, 0.232], ["Cd", "4e", 0.3899, 0.7452, -0.0003], ["Ge", "4e", 0.1521, 0.2337, 0.0003], ["O", "4e", 0.0729, 0.6371, 0.6272], ["O", "4e", 0.1772, 0.13, 0.6208], ["O", "4e", 0.1962, 0.066, 0.4314], ["O", "4e", 0.2981, -0.0111, 0.0681], ["O", "4e", 0.3287, 0.5094, 0.3548], ["O", "4e", 0.3794, 0.0112, 0.3505]], "relaxed_in": "r²SCAN", "starting_structure": "a calculated one from the Materials Project"}, "ground_state": {"method": "r²SCAN", "program": "our DFT code", "energy_above_hull_meV_per_atom": 0, "magnetic_order": "none"}, "notes_on_the_results": {"notes": ["The remaining notes are on the crystal's structure and ground state.", "The ground state's band edges weren't searched for again with spin–orbit coupling, so its gap with that may be too wide.", "Without spin–orbit coupling, a wide gap in r²SCAN of an oxide of Bi is typically within about 10% of the measured edge of absorption."]}, "run_times": {"this_property": ["Our DFT code, r²SCAN single point with density of states (40 atoms, 45 k-points, 360-point k-mesh for the density of states): 4.1 min on 16 vCPUs (Intel Xeon)."]}}